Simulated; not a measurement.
{"formula": "Ni2CuGe4", "space_group": "R-3m", "property": "optical response and colour of a metal", "method": {"name": "r²SCAN", "program": "dft", "known_error": "In our tests on 21 metals, its reflectance near 633 nm missed the measured one by 4 percentage points in the median, but by 19 to 28 in copper, TiN and AuAl₂, and in an earlier test by 38 in VN."}, "notes": ["The spectrum is that of independent particles, without local fields or spin–orbit coupling. The free electrons' damping isn't calculated, but taken as 0.1 eV. The transitions between bands are smeared by 0.1 eV, and their lifetimes, which would smooth peaks and dips, are left out.", "A reflectance is a flat surface's at normal incidence, and the colour is that of its mirror reflection in daylight. They and ε are means over polarisations. The film is free-standing and has that mean ε, and the sunlight is AM1.5G. The sphere is far smaller than the wavelength, and a value for a range is a mean over photon energy.", "The lowest plasmon is taken as the first energy at which ε₁ rises through zero with an ε₂ under 2, or under 5 if that zero is sharp. The strongest peak of energy loss can lie far higher. Over 8 eV ε₁ often grazes zero, so the plasmon can be many eV wide, and another zero could have counted. Its energy hasn't been tested against measurement."], "structure": {"cell": {"a": 3.829, "c": 24.426}, "sites": [["Ni", "6c", 0, 0, 0.0989], ["Cu", "3a", 0, 0, 0], ["Ge", "6c", 0, 0, 0.1993], ["Ge", "6c", 0, 0, 0.3874]], "relaxed_in": "r²SCAN", "starting_structure": "a calculated one from the Alexandria database"}, "values": {"unscreened_plasma_energy_of_free_electrons_eV": 6.12, "least_unscreened_plasma_energy_over_polarisations_eV": 4.55, "polarisation_of_plasmon_and_onset": "across c", "lowest_plasmon_eV": 17.7, "interband_onset_eV": null, "reflectance_percent": {"450 nm": 59, "550 nm": 57, "633 nm": 61, "650 nm": 62}, "permittivity_at_633_nm": {"ε1": -4.8, "ε2": 19}, "interband_ε2": {"0.5 eV": 81, "0.75 eV": 37, "1 eV": 27, "1.25 eV": 31, "1.5 eV": 28, "2 eV": 19, "3 eV": 16, "5 eV": 9.2}, "plasmonic_quality_−ε1/ε2_at_633_nm": 0.25, "colour_CIELAB": {"L*": 81, "a*": 3, "b*": 0, "C*": 3}, "sunlight_absorbed_by_an_opaque_piece_percent": 34, "daylight_through_a_10_nm_film_percent": 21, "width_of_hyperbolic_range_eV": 0.0, "absorption_of_a_small_sphere_in_water_um2_per_um3": {"400 to 700 nm": 14, "700 to 1350 nm": 4.2}, "mean_interband_ε2_from_800_to_2500_nm": 37}, "ground_state": {"method": "r²SCAN", "program": "dft", "energy_above_hull_meV_per_atom": 59, "magnetic_order": "none"}, "notes_on_the_results": {"notes": ["The free electrons' plasma energy is 6.12 eV (6.8 across c and 4.6 along c). The plasmon is given for light polarised across c, where the crystal conducts best. With the transitions between bands, the lowest plasmon lies at 17.70 eV, where that polarisation's ε₁ rises through zero and ε₂, with the free electrons' part, is 0.44.", "For light polarised across c, the ε₂ of the transitions between bands is already over 1 at 0.3 eV, the lowest energy that is looked at, so no onset is given. A clear window, in which it stays under 1 just above the plasmon, is looked for only where the plasmon lies under 5 eV.", "At 633 nm, by axis, ε is −11 + 18i across c and 7.3 + 21i along c. Depending on the polarisation, it reflects 66% across c and 50% along c, a contrast of 16 points.", "The absorption of a small sphere of it in water has no strong, clear peak between 0.5 and 5 eV, but rises to 59 μm² per μm³ by 5 eV. The sphere's plasmon needs ε₁ near −3.5 and a small ε₂.", "From 1.45 eV to 2.42 eV, ε₁ is negative for one polarisation and positive for another, and that is the widest of several such stretches. But to count as hyperbolic it has to be larger in size than ε₂ in both, and no such range is 0.05 eV wide. Within that stretch it comes nearest at 2.00 eV, where ε is −10 + 18i across c and 8.3 + 22i along c."]}, "run_times": {"this_property": ["r²SCAN single point with independent-particle optics (7 atoms, 722 k-points, 361-point k-mesh for the optics, 100 bands, k·p interpolation between the k-points): 67 s on 4 vCPUs (AMD EPYC)."]}}